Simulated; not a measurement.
{"series": "XPS lines: interstitial H in a stack of SiO₂ on strained Si₀.₇₅Ge₀.₂₅(110), by its depth at interface 2, strained Si₀.₇₅Ge₀.₂₅(110) under SiO₂", "what_changes": "its depth. The atom with the hole differs too, as each member says", "about": "These values are gathered from the members' own records, and the series may have further members that aren't given here. A pair of members is compared in the methods that have both. The methods disagree on it if two put it in opposite orders, each by more than any stated margin, and it's otherwise too close to tell if one is within that margin. Signs are counted likewise. A percentage is null where the mean size is within the margin. Agreement between methods doesn't show that they're right.", "quantities": [{"quantity": "the change that the defect makes in an atom's Si 2p binding energy, in eV, with the defect in charge +1", "methods_and_checks": ["XPS binding energies by ΔSCF in VASP 6.6.1, with plane waves to 420 eV and PAW potentials, in the screened hybrid HSE06, the meta-GGA r²SCAN and the GGA PBEsol, each self-consistent. A binding energy is the total energy with one core electron taken from one atom, less the ground state's, with the atoms held. The valence electrons relax about the hole. The hole is spherical and has no spin, and the other core electrons are frozen, so there are no multiplets, spin–orbit splittings, satellites or widths. The structures were relaxed beforehand in our DFT code's HSE06. The runs have the one k-point (¼, ¼, ¼). The electron leaves the cell, and the hole's periodic images are removed by this study's own solution of Komsa and Pasquarello's model, with the layers' calculated optical permittivities. That leaves a lone hole at its nearest interface, with the thick layer on each side going on for ever, and with any layer of under 8.5 Å between them as it is. No layer has free carriers. The defect has the lowest form that a search found near its site, from starts that were built by rule or proposed by learned potentials. It's named as it was built, and its bonds show what it became. Only a few of the added and near atoms have a hole. Most near ones were picked for a bond to an added atom or for the largest change of their potential in our DFT code, so they aren't typical. Each charge has the spin that a search for lower electronic states found in our DFT code, and keeps it with the hole. Of the charges that stayed at the defect, those given are up to three that HSE06 has lowest as the Fermi level crosses the gap of Si₀.₇₅Ge₀.₂₅, with the one at its top, and the neutral one of a bare O vacancy. None under −4 was tried, and those over +4 only for some impurities and added protons. The defect's own images are removed by that model too, with static permittivities, and its cell is lined up with the clean stack at the far atoms. Each binding energy is calculated as a difference from the same line in a gas, and put on an absolute scale by the measured Si 2p at 107.3 eV in SiH₄ (as given in Ozaki, arXiv:1607.05544, 2016). A shift uses no measured value. The valence edge of Si₀.₇₅Ge₀.₂₅ is its bulk's, at the layer's middle in the clean stack, in each functional's own bands, and a crystal's includes spin–orbit coupling. Its distance from this cell's last filled level is our DFT code's, with r²SCAN's for PBEsol. A measurement from the Fermi level is higher by that level's height over the edge. Against measurements, this study's HSE06 values (r²SCAN's at metals) were off on average by 0.32 eV (28.4%) in 55 shifts of atoms at interfaces or defects (with the right sign in 50 of the 51 of 0.3 eV or more), 0.33 eV (12.1%) in 16 shifts between layers (with the right sign in 16 of the 16 of 0.3 eV or more) and 0.42 eV (42% of a typical shift of 1 eV) in 38 lines counted from another element's or from a metal's Fermi level. Our marks are 25% with nine right signs in ten for each of the first two groups, and 0.5 eV for the third. By those, the first misses. Without GeO₂'s values, whose miss led us to change Ge's PAW file, the first group was 0.29 eV (26.6%) off, and the first misses. 49 more measured values have no calculated one. A measured peak's assignment to a bonding is itself often inferred, and some were measured on another shell, as Ga's and Ge's 3d. Of the shifts in the first two groups, Si's 36 were 0.20 eV (10.8%) off. As a test of the frozen core, HSE06's shifts between gas molecules were set against all-electron ΔSCF in PySCF: Si 2p was, on average over 5 shifts, 0.26 eV (12%) too large. Each value is one atom's, in one small model, and atoms of one bonding differ by a few tenths of an eV in a glass. The core is frozen but for the hole."], "members": [{"member": "interstitial H, 4.9 Å into the amorphous SiO₂ from interface 2: Si140, 2.4 Å from the defect's centre, with bonds to four O", "HSE06": 2.0, "r²SCAN": 1.99, "PBEsol": 1.9}, {"member": "interstitial H, 3.0 Å into the amorphous SiO₂ from interface 2: Si143, 2.4 Å from the defect's centre, with bonds to four O"}, {"member": "interstitial H, 1.3 Å into the amorphous SiO₂ from interface 2: Si10, 2.5 Å from the defect's centre, with bonds to three Si and one O", "HSE06": 0.82, "r²SCAN": 0.66, "PBEsol": 0.57}, {"member": "interstitial H, 1.3 Å into the amorphous SiO₂ from interface 2: Si153, 2.3 Å from the defect's centre, with bonds to four O", "HSE06": 1.3, "r²SCAN": 1.24, "PBEsol": 1.13}, {"member": "interstitial H, 1.2 Å into the amorphous SiO₂ from interface 2: Si145, 2.3 Å from the defect's centre, with bonds to four O", "HSE06": 1.4, "r²SCAN": 1.34, "PBEsol": 1.23}, {"member": "interstitial H, 1.2 Å into the amorphous SiO₂ from interface 2: Si5, 2.5 Å from the defect's centre, with bonds to three Si and one O", "HSE06": 0.84, "r²SCAN": 0.71, "PBEsol": 0.62}, {"member": "interstitial H, 1.4 Å into the Si₀.₇₅Ge₀.₂₅ from interface 2: Si5, bonded to the added H, with bonds to two Si, one H and one O", "HSE06": 0.96}, {"member": "interstitial H, 7.8 Å into the Si₀.₇₅Ge₀.₂₅ from interface 2: Si48, bonded to the added H, with bonds to three Si and one H", "HSE06": 1.1}, {"member": "interstitial H, 7.8 Å into the Si₀.₇₅Ge₀.₂₅ from interface 2: Si60, bonded to the added H, with bonds to two Si, one Ge and one H", "HSE06": 1.08}]}, {"quantity": "the change that the defect makes in an atom's O 1s binding energy, in eV, with the defect in charge +1", "methods_and_checks": ["XPS binding energies by ΔSCF in VASP 6.6.1, with plane waves to 420 eV and PAW potentials, in the screened hybrid HSE06, the meta-GGA r²SCAN and the GGA PBEsol, each self-consistent. A binding energy is the total energy with one core electron taken from one atom, less the ground state's, with the atoms held. The valence electrons relax about the hole. The hole is spherical and has no spin, and the other core electrons are frozen, so there are no multiplets, spin–orbit splittings, satellites or widths. The structures were relaxed beforehand in our DFT code's HSE06. The runs have the one k-point (¼, ¼, ¼). The electron leaves the cell, and the hole's periodic images are removed by this study's own solution of Komsa and Pasquarello's model, with the layers' calculated optical permittivities. That leaves a lone hole at its nearest interface, with the thick layer on each side going on for ever, and with any layer of under 8.5 Å between them as it is. No layer has free carriers. The defect has the lowest form that a search found near its site, from starts that were built by rule or proposed by learned potentials. It's named as it was built, and its bonds show what it became. Only a few of the added and near atoms have a hole. Most near ones were picked for a bond to an added atom or for the largest change of their potential in our DFT code, so they aren't typical. Each charge has the spin that a search for lower electronic states found in our DFT code, and keeps it with the hole. Of the charges that stayed at the defect, those given are up to three that HSE06 has lowest as the Fermi level crosses the gap of Si₀.₇₅Ge₀.₂₅, with the one at its top, and the neutral one of a bare O vacancy. None under −4 was tried, and those over +4 only for some impurities and added protons. The defect's own images are removed by that model too, with static permittivities, and its cell is lined up with the clean stack at the far atoms. Each binding energy is calculated as a difference from the same line in a gas, and put on an absolute scale by the measured O 1s at 539.9 eV in H₂O (as given in Huang, J. Chem. Theory Comput., 20, 7990, 2024). A shift uses no measured value. The valence edge of Si₀.₇₅Ge₀.₂₅ is its bulk's, at the layer's middle in the clean stack, in each functional's own bands, and a crystal's includes spin–orbit coupling. Its distance from this cell's last filled level is our DFT code's, with r²SCAN's for PBEsol. A measurement from the Fermi level is higher by that level's height over the edge. Against measurements, this study's HSE06 values (r²SCAN's at metals) were off on average by 0.32 eV (28.4%) in 55 shifts of atoms at interfaces or defects (with the right sign in 50 of the 51 of 0.3 eV or more), 0.33 eV (12.1%) in 16 shifts between layers (with the right sign in 16 of the 16 of 0.3 eV or more) and 0.42 eV (42% of a typical shift of 1 eV) in 38 lines counted from another element's or from a metal's Fermi level. Our marks are 25% with nine right signs in ten for each of the first two groups, and 0.5 eV for the third. By those, the first misses. Without GeO₂'s values, whose miss led us to change Ge's PAW file, the first group was 0.29 eV (26.6%) off, and the first misses. 49 more measured values have no calculated one. A measured peak's assignment to a bonding is itself often inferred, and some were measured on another shell, as Ga's and Ge's 3d. Of the shifts in the first two groups, O's 12 were 0.50 eV (32.1%) off. As a test of the frozen core, HSE06's shifts between gas molecules were set against all-electron ΔSCF in PySCF: O 1s was, on average over 15 shifts, 0.02 eV (1%) off. Each value is one atom's, in one small model, and atoms of one bonding differ by a few tenths of an eV in a glass. The core is frozen but for the hole."], "members": [{"member": "interstitial H, 3.0 Å into the amorphous SiO₂ from interface 2: O199, bonded to the added H, with bonds to two Si and one H"}, {"member": "interstitial H, 1.3 Å into the amorphous SiO₂ from interface 2: O198, bonded to the added H, with bonds to two Si and one H", "HSE06": 3.15, "r²SCAN": 3.04, "PBEsol": 2.81}, {"member": "interstitial H, 1.2 Å into the amorphous SiO₂ from interface 2: O231, bonded to the added H, with bonds to two Si and one H", "HSE06": 3.41, "r²SCAN": 3.3, "PBEsol": 3.05}, {"member": "interstitial H, 1.4 Å into the Si₀.₇₅Ge₀.₂₅ from interface 2: O231, 2.5 Å from the defect's centre, with bonds to two Si", "HSE06": 0.73, "r²SCAN": 0.67, "PBEsol": 0.58}]}, {"quantity": "the change that the defect makes in an atom's O 1s binding energy, in eV, with the defect in charge −1", "methods_and_checks": ["XPS binding energies by ΔSCF in VASP 6.6.1, with plane waves to 420 eV and PAW potentials, in the screened hybrid HSE06, the meta-GGA r²SCAN and the GGA PBEsol, each self-consistent. A binding energy is the total energy with one core electron taken from one atom, less the ground state's, with the atoms held. The valence electrons relax about the hole. The hole is spherical and has no spin, and the other core electrons are frozen, so there are no multiplets, spin–orbit splittings, satellites or widths. The structures were relaxed beforehand in our DFT code's HSE06. The runs have the one k-point (¼, ¼, ¼). The electron leaves the cell, and the hole's periodic images are removed by this study's own solution of Komsa and Pasquarello's model, with the layers' calculated optical permittivities. That leaves a lone hole at its nearest interface, with the thick layer on each side going on for ever, and with any layer of under 8.5 Å between them as it is. No layer has free carriers. The defect has the lowest form that a search found near its site, from starts that were built by rule or proposed by learned potentials. It's named as it was built, and its bonds show what it became. Only a few of the added and near atoms have a hole. Most near ones were picked for a bond to an added atom or for the largest change of their potential in our DFT code, so they aren't typical. Each charge has the spin that a search for lower electronic states found in our DFT code, and keeps it with the hole. Of the charges that stayed at the defect, those given are up to three that HSE06 has lowest as the Fermi level crosses the gap of Si₀.₇₅Ge₀.₂₅, with the one at its top, and the neutral one of a bare O vacancy. None under −4 was tried, and those over +4 only for some impurities and added protons. The defect's own images are removed by that model too, with static permittivities, and its cell is lined up with the clean stack at the far atoms. Each binding energy is calculated as a difference from the same line in a gas, and put on an absolute scale by the measured O 1s at 539.9 eV in H₂O (as given in Huang, J. Chem. Theory Comput., 20, 7990, 2024). A shift uses no measured value. The valence edge of Si₀.₇₅Ge₀.₂₅ is its bulk's, at the layer's middle in the clean stack, in each functional's own bands, and a crystal's includes spin–orbit coupling. Its distance from this cell's last filled level is our DFT code's, with r²SCAN's for PBEsol. A measurement from the Fermi level is higher by that level's height over the edge. Against measurements, this study's HSE06 values (r²SCAN's at metals) were off on average by 0.32 eV (28.4%) in 55 shifts of atoms at interfaces or defects (with the right sign in 50 of the 51 of 0.3 eV or more), 0.33 eV (12.1%) in 16 shifts between layers (with the right sign in 16 of the 16 of 0.3 eV or more) and 0.42 eV (42% of a typical shift of 1 eV) in 38 lines counted from another element's or from a metal's Fermi level. Our marks are 25% with nine right signs in ten for each of the first two groups, and 0.5 eV for the third. By those, the first misses. Without GeO₂'s values, whose miss led us to change Ge's PAW file, the first group was 0.29 eV (26.6%) off, and the first misses. 49 more measured values have no calculated one. A measured peak's assignment to a bonding is itself often inferred, and some were measured on another shell, as Ga's and Ge's 3d. Of the shifts in the first two groups, O's 12 were 0.50 eV (32.1%) off. As a test of the frozen core, HSE06's shifts between gas molecules were set against all-electron ΔSCF in PySCF: O 1s was, on average over 15 shifts, 0.02 eV (1%) off. Each value is one atom's, in one small model, and atoms of one bonding differ by a few tenths of an eV in a glass. The core is frozen but for the hole."], "members": [{"member": "interstitial H, at interface 2: O198, 2.7 Å from the defect's centre, with bonds to two Si", "HSE06": -0.79, "r²SCAN": -0.75, "PBEsol": -0.65}, {"member": "interstitial H, 0.1 Å into the Si₀.₇₅Ge₀.₂₅ from interface 2: O231, 2.3 Å from the defect's centre, with bonds to two Si", "HSE06": -1.31, "r²SCAN": -1.26, "PBEsol": -1.11}], "agreement": {"margin": 0.1, "all methods": {"on_each_member's_sign": {"agree": 2, "disagree": 0}, "on_each_pair's_order": {"agree": 1, "disagree": 0}}, "r²SCAN against HSE06": {"on_each_member's_sign": {"agree": 2, "disagree": 0}, "on_each_pair's_order": {"agree": 1, "disagree": 0}, "mean_difference": 0.045, "mean_absolute_difference_as_percent_of_the_mean_size": 4.3, "mean_absolute_difference_in_changes_between_members_as_percent_of_their_mean_size": 1.9}, "PBEsol against HSE06": {"on_each_member's_sign": {"agree": 2, "disagree": 0}, "on_each_pair's_order": {"agree": 1, "disagree": 0}, "mean_difference": 0.17, "mean_absolute_difference_as_percent_of_the_mean_size": 16.2, "mean_absolute_difference_in_changes_between_members_as_percent_of_their_mean_size": 11.5}}}, {"quantity": "the change that the defect makes in an atom's Si 2p binding energy, in eV, with the defect in charge −1", "methods_and_checks": ["XPS binding energies by ΔSCF in VASP 6.6.1, with plane waves to 420 eV and PAW potentials, in the screened hybrid HSE06, the meta-GGA r²SCAN and the GGA PBEsol, each self-consistent. A binding energy is the total energy with one core electron taken from one atom, less the ground state's, with the atoms held. The valence electrons relax about the hole. The hole is spherical and has no spin, and the other core electrons are frozen, so there are no multiplets, spin–orbit splittings, satellites or widths. The structures were relaxed beforehand in our DFT code's HSE06. The runs have the one k-point (¼, ¼, ¼). The electron leaves the cell, and the hole's periodic images are removed by this study's own solution of Komsa and Pasquarello's model, with the layers' calculated optical permittivities. That leaves a lone hole at its nearest interface, with the thick layer on each side going on for ever, and with any layer of under 8.5 Å between them as it is. No layer has free carriers. The defect has the lowest form that a search found near its site, from starts that were built by rule or proposed by learned potentials. It's named as it was built, and its bonds show what it became. Only a few of the added and near atoms have a hole. Most near ones were picked for a bond to an added atom or for the largest change of their potential in our DFT code, so they aren't typical. Each charge has the spin that a search for lower electronic states found in our DFT code, and keeps it with the hole. Of the charges that stayed at the defect, those given are up to three that HSE06 has lowest as the Fermi level crosses the gap of Si₀.₇₅Ge₀.₂₅, with the one at its top, and the neutral one of a bare O vacancy. None under −4 was tried, and those over +4 only for some impurities and added protons. The defect's own images are removed by that model too, with static permittivities, and its cell is lined up with the clean stack at the far atoms. Each binding energy is calculated as a difference from the same line in a gas, and put on an absolute scale by the measured Si 2p at 107.3 eV in SiH₄ (as given in Ozaki, arXiv:1607.05544, 2016). A shift uses no measured value. The valence edge of Si₀.₇₅Ge₀.₂₅ is its bulk's, at the layer's middle in the clean stack, in each functional's own bands, and a crystal's includes spin–orbit coupling. Its distance from this cell's last filled level is our DFT code's, with r²SCAN's for PBEsol. A measurement from the Fermi level is higher by that level's height over the edge. Against measurements, this study's HSE06 values (r²SCAN's at metals) were off on average by 0.32 eV (28.4%) in 55 shifts of atoms at interfaces or defects (with the right sign in 50 of the 51 of 0.3 eV or more), 0.33 eV (12.1%) in 16 shifts between layers (with the right sign in 16 of the 16 of 0.3 eV or more) and 0.42 eV (42% of a typical shift of 1 eV) in 38 lines counted from another element's or from a metal's Fermi level. Our marks are 25% with nine right signs in ten for each of the first two groups, and 0.5 eV for the third. By those, the first misses. Without GeO₂'s values, whose miss led us to change Ge's PAW file, the first group was 0.29 eV (26.6%) off, and the first misses. 49 more measured values have no calculated one. A measured peak's assignment to a bonding is itself often inferred, and some were measured on another shell, as Ga's and Ge's 3d. Of the shifts in the first two groups, Si's 36 were 0.20 eV (10.8%) off. As a test of the frozen core, HSE06's shifts between gas molecules were set against all-electron ΔSCF in PySCF: Si 2p was, on average over 5 shifts, 0.26 eV (12%) too large. Each value is one atom's, in one small model, and atoms of one bonding differ by a few tenths of an eV in a glass. The core is frozen but for the hole."], "members": [{"member": "interstitial H, at interface 2: Si10, bonded to the added H, with bonds to three Si and one H", "HSE06": -1.63, "r²SCAN": -1.59, "PBEsol": -1.44}, {"member": "interstitial H, at interface 2: Si153, 3.2 Å from the defect's centre, with bonds to four O", "HSE06": -0.5, "r²SCAN": -0.49, "PBEsol": -0.42}, {"member": "interstitial H, 0.1 Å into the Si₀.₇₅Ge₀.₂₅ from interface 2: Si145, 3.4 Å from the defect's centre, with bonds to four O", "HSE06": -0.76, "r²SCAN": -0.73, "PBEsol": -0.65}, {"member": "interstitial H, 0.1 Å into the Si₀.₇₅Ge₀.₂₅ from interface 2: Si5, bonded to the added H, with bonds to three Si, one H and one O", "note": "Another record of it has -0.8 in PBEsol.", "HSE06": -0.91, "r²SCAN": -0.88, "PBEsol": -0.81}, {"member": "interstitial H, 8.5 Å into the Si₀.₇₅Ge₀.₂₅ from interface 2: Si48, 2.6 Å from the defect's centre, with bonds to four Si", "HSE06": -0.58, "r²SCAN": -0.57, "PBEsol": -0.49}, {"member": "interstitial H, 8.5 Å into the Si₀.₇₅Ge₀.₂₅ from interface 2: Si60, bonded to the added H, with bonds to three Si, one Ge and one H", "HSE06": -0.47, "r²SCAN": -0.46, "PBEsol": -0.42}], "agreement": {"margin": 0.1, "all methods": {"on_each_member's_sign": {"agree": 6, "disagree": 0}, "on_each_pair's_order": {"agree": 12, "disagree": 0, "too_close_to_tell": 3}}, "r²SCAN against HSE06": {"on_each_member's_sign": {"agree": 6, "disagree": 0}, "on_each_pair's_order": {"agree": 13, "disagree": 0, "too_close_to_tell": 2}, "mean_difference": 0.0217, "mean_absolute_difference_as_percent_of_the_mean_size": 2.7, "mean_absolute_difference_in_changes_between_members_as_percent_of_their_mean_size": 3.2}, "PBEsol against HSE06": {"on_each_member's_sign": {"agree": 6, "disagree": 0}, "on_each_pair's_order": {"agree": 12, "disagree": 0, "too_close_to_tell": 3}, "mean_difference": 0.103, "mean_absolute_difference_as_percent_of_the_mean_size": 12.8, "mean_absolute_difference_in_changes_between_members_as_percent_of_their_mean_size": 11.1}}}]}